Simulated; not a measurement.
{"formula": "RbMgF3", "space_group": "P6_3/mmc", "property": "point defect", "of": {"defect": "Fe on Mg's site", "site": ["Mg", "4f", "1/3", "2/3", 0.6528]}, "method": {"name": "r²SCAN supercell at one k-point, searched from several starting structures in PBEsol, corrected for its size, and set against HSE06's band edges", "program": "VASP 6.6.1, with our DFT code for the band edges and the permittivity, and pydefect 0.10.1 for the correction", "known_error": "Twenty-nine levels of Ti to Cu, nearly all in tetrahedral semiconductors, were 0.2 eV from measured ones on average, but both in gaps of over 3.5 eV were 0.8 too high; formation energies were 0.5 eV off for Schottky and Frenkel pairs, nearly all in halides, and a like calculation of neutral oxygen vacancies was 0.8 eV off."}, "notes": ["An electron that might trap itself beside it wasn't sought. Only the nearest neighbours are listed, so longer bonds may be left out.", "The remaining notes are on the crystal's structure and ground state.", "The gap of a halide in r²SCAN is typically 25 to 35% too narrow, by our tests."], "caution": "Some of these results are doubtful; see the notes after them.", "structure": {"cell": {"a": 5.827, "c": 14.191}, "sites": [["Rb", "2b", 0, 0, 0.25], ["Rb", "4f", "1/3", "2/3", 0.0977], ["Mg", "2a", 0, 0, 0], ["Mg", "4f", "1/3", "2/3", 0.6528], ["F", "6h", 0.5202, 0.0404, 0.25], ["F", "12k", 0.1659, 0.3318, 0.5797]], "relaxed_in": "r²SCAN", "starting_structure": "a calculated one from the Materials Project"}, "values": {"stable_charges": null, "transition_levels": null, "formation_energy_with_fermi_level_at_valence_band_top_eV": null, "formation_energy_with_fermi_level_in_mid_gap_eV": null}, "ground_state": {"method": "r²SCAN", "program": "our DFT code", "energy_above_hull_meV_per_atom": 0, "magnetic_order": "none"}, "notes_on_the_results": {"notes": ["Charges from +4 to −2 were calculated, in a supercell of 90 atoms whose images lie 10.1 Å apart. There, at one mean-value k-point, away from Γ, VASP relaxed 37 defect structures with PBEsol, and then, with r²SCAN, the best at each charge that the defect held. A relaxation stops, often at its first step in the second functional, once it is predicted to gain under 4 meV more in the first or 8 meV in the second, and that gain is counted. One that runs out of steps may have up to 50 meV left. The size correction (after Kumagai and Oba) uses a static permittivity of 5.6 to 6.0 by axis. Of two sites it is on the one that is lowest at a charge of 0, by 0.28 eV in PBEsol. Its other charges were started only there, and on another site its levels may differ.", "The band edges are HSE06's, by our DFT code, 9.3 eV apart. Aligned by the mean electrostatic potential, HSE06's valence-band top lies 1.10 eV below r²SCAN's, and its conduction-band bottom 0.19 eV above r²SCAN's, whose gap is 8.00 eV with the supercell's settings. Unless it is said below, a deep level stays put while those edges move, so its depth changes by that edge's shift.", "The defect's levels aren't settled, since at a charge of +4, +3 and +2 a run didn't finish or didn't settle.", "The study goes on without counting those runs of the defect, so none of the numbers below is settled. That leaves no calculated state at a charge of +4 and +3, though one there may be stable. It may lie far lower, so any formation energy below may be far too high, and any charge beyond those that were calculated is a guess. As the Fermi level rises through the gap, the defect's charge goes from +2 to +1, then 0, then −1. (+2/+1) lies 0.49 eV above the valence-band top and 8.81 eV below the conduction-band bottom. (+1/0) lies 4.47 eV above the valence-band top and 4.82 eV below the conduction-band bottom. (0/−1) lies 8.30 eV above the valence-band top and 1.00 eV below the conduction-band bottom.", "At a charge of 0, with four unpaired electrons and 94% of the atoms' spin on one Fe, it has 6 F at 2.00 to 2.12 Å, where Mg had 6 F at 1.98 to 2.02 Å. At a charge of −1, with three unpaired electrons and 97% of the atoms' spin on one Fe, it has 6 F at 2.18 to 2.24 Å, where Mg had 6 F at 1.98 to 2.02 Å. At a charge of +1, with five unpaired electrons and 87% of the atoms' spin on one Fe, it has 6 F at 1.93 to 1.97 Å, where Mg had 6 F at 1.98 to 2.02 Å. At a charge of +2, with four unpaired electrons and 80% of the atoms' spin on one Fe, it has 6 F at 1.82 to 1.94 Å, where Mg had 6 F at 1.98 to 2.02 Å.", "Formation energy, not settled: 0.24 eV with the Fermi level in mid-gap (−4.72 eV at the valence-band top and −0.76 eV at the conduction-band bottom), under the conditions of growth that favour the defect most, with chemical potentials, counted from the elements at 0 K, of 0.00 eV for Fe and −4.24 eV for Mg, in equilibrium with elemental Fe, solid RbFe₂F₆ from the Materials Project and solid Rb₂FeF₅ from the Materials Project. Where the energy is below zero, the defect would form until it had moved the Fermi level.", "At a charge of +1 the defect can capture an electron from the conduction-band bottom, which frees 4.82 eV. Its luminescence isn't settled, since its levels aren't, so these numbers are only for information. The atoms then move, by 2.7 amu^½ Å in mass-weighted distance, and give 1.65 eV to phonons, so the emission peaks at 3.17 eV. Of that relaxation, 0.52 eV is the correction for the cell's size, mostly for the ions' polarisation beyond it. The motion and its forces are only those within the cell. By the forces that set off that motion, the phonons' mean energy is 59 meV, and so the Huang–Rhys factor is 28. That makes the band 0.74 eV wide at half its height in the cold, and 0.82 eV at 300 K. The two states' parabolas cross 1.5 eV up, which is the classical barrier to capture without light. Any error in HSE06's gap passes into these energies.", "At a charge of +4, +3, +2, −1 and −2 at least one starting structure didn't settle, or rearranged the whole cell, and is left out. Where Fe has a partly filled d or f shell, its levels are less sure, since r²SCAN misplaces such a shell.", "Another form of this crystal is 4 meV per atom lower, so this one may be unstable to a distortion that this supercell can't hold."]}, "run_times": {"this_property": ["Our DFT code, r²SCAN single point (30 atoms, 32 k-points): 17 s on 4 vCPUs (AMD EPYC).", "Our DFT code, HSE06 single point (30 atoms, 32 k-points): 97 s on 16 vCPUs (AMD EPYC).", "Our DFT code, r²SCAN single point with band energies (30 atoms, 50 k-points, bands at 4 k-points): 20 s on 4 vCPUs (AMD EPYC).", "Our DFT code, r²SCAN DFPT Γ-point phonons, permittivity and Born charges with their ground state (30 atoms, 32 k-points, further k-points of its own for the field's response): 47 s on 16 vCPUs (AMD EPYC).", "pydefect, finite-size charge corrections, 26 runs: 2 to 4 s each on 4 vCPUs, summing to 65 s.", "Its runs, timed or not, include those on the perfect crystal, and any on an element, but not those behind its hull of competing phases."]}}